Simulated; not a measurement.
{"formula": "CaAl", "space_group": "Cmcm", "property": "plasma frequency and Fermi velocity", "method": {"name": "r²SCAN", "program": "The DFT code and BoltzTraP2 26.3.1", "known_error": "In our tests on 28 metals, its plasma frequencies missed the measured ones by 13% in the median and were mostly too high, most of all in the magnets Fe and FeSn, at 1.7 and 2.6 times the measured."}, "notes": ["BoltzTraP2 interpolated the bands from 441 irreducible k-points. The sums over the Fermi surface are at 300 K, without spin–orbit coupling. The plasma frequency is Drude's, unscreened. All electrons are taken to have one mean free path λ, which isn't calculated. Correlations that make electrons heavier are left out."], "values": {"plasma_frequency_eV": 3.91, "rms_fermi_velocity_1e5_m_per_s": 5.0, "resistivity_times_mean_free_path_1e-16_ohm_m2": 17.4, "lowest_plasma_frequency_eV": 3.06, "highest_plasma_frequency_eV": 4.35, "resistivity_times_mean_free_path_along_best_axis_1e-16_ohm_m2": 14.7, "resistivity_times_mean_free_path_along_worst_axis_1e-16_ohm_m2": 26.2}, "structure": {"cell": {"a": 9.465, "b": 7.696, "c": 5.66}, "sites": [["Ca", "8g", 0.1813, 0.3472, 0.25], ["Al", "4a", 0, 0, 0], ["Al", "4c", 0, 0.701, 0.25]], "relaxed_in": "r²SCAN", "starting_structure": "a calculated one from the Alexandria database"}, "ground_state": {"method": "r²SCAN", "program": "dft", "energy_above_hull_meV_per_atom": 25, "magnetic_order": "none"}, "notes_on_the_results": {"notes": ["The plasma frequency is 4.35 eV along c, 4.19 along b and 3.06 along a, with a root mean square of 3.91. On their own k-mesh, these sums have 0.60 states per eV and atom at the Fermi level.", "The resistivity times λ is 14.7 × 10⁻¹⁶ Ω m² along b, 15.0 along c and 26.2 along a, with a harmonic mean of 17.4.", "The remaining notes are on the crystal's structure and ground state.", "Another structure of this formula, one built by analogy with a form of EuAl, in space group Pmmn, lies 25 meV per atom below the crystal."]}, "run_times": {"this_property": ["r²SCAN single point with band energies (8 atoms, 240 k-points, bands at 75 k-points): 15 s on 4 vCPUs (Intel Xeon).", "r²SCAN single point with band energies, 4 runs (8 atoms, 240 k-points): from 7 s (bands at 175 k-points) to 12 s (bands at 320 k-points) on 16 vCPUs, summing to 36 s.", "BoltzTraP2, band interpolation and Boltzmann transport, 3 runs (8 atoms, 5 bands): from 4 s (75 irreducible k-points) to 9 s (441 irreducible k-points) on 4 vCPUs (AMD EPYC), summing to 20 s.", "Together these used 12 vCPU-minutes."]}}